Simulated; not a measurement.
{"formula": "Sr2InNbO6", "space_group": "P2_1/c", "property": "point defect", "of": {"defect": "interstitial H"}, "method": {"name": "HSE06 supercell at one k-point, with the atoms held where r²SCAN left them after a search in PBEsol, and corrected for its size", "program": "VASP 6.6.1, with our DFT code for the band gap and the permittivities, and pydefect 0.10.1 for the correction", "known_error": "Hydrogen's levels were 0.09 eV from measured ones on average in eight semiconductors, though in wide gaps it came out deep where a shallow state is also seen."}, "notes": ["Charges from +1 to −1 were calculated, in a supercell of 80 atoms whose images lie 11.5 Å apart. There, at one mean-value k-point, away from Γ, VASP relaxed eleven defect structures with PBEsol, and then, with r²SCAN, the best at each charge that the defect held. A relaxation stops, often at its first step in the second functional, once it is predicted to gain under 4 meV more in the first or 8 meV in the second, and that gain is counted. One that runs out of steps may have up to 50 meV left. The size correction (after Kumagai and Oba) uses a static permittivity of 23 to 26 by axis.", "Only its likeliest places were calculated, so a lower one may have been missed. Only the nearest neighbours are listed, so longer bonds may be left out.", "In such a compound of Nb, HSE06's gap may be too wide as well as too narrow, and the levels' depths err with it.", "The remaining notes are on the crystal's structure and ground state.", "In a wide-gap oxide of Ti, V, Nb, Ta, Mo or W, the gap in r²SCAN is typically 0 to 15% below the measured edge of absorption, by our tests."], "caution": "The crystal's structure or ground state is in some doubt; see the notes after the results.", "structure": {"cell": {"a": 5.734, "b": 5.769, "c": 9.947, "beta": 125.29}, "sites": [["Sr", "4e", 0.2435, 0.0303, 0.7496], ["In", "2a", 0, 0, 0], ["Nb", "2d", 0.5, 0, 0.5], ["O", "4e", 0.1909, 0.206, 0.4646], ["O", "4e", 0.2579, 0.7257, 0.4623], ["O", "4e", 0.33, 0.0162, 0.2605]], "relaxed_in": "r²SCAN", "starting_structure": "a measured one from the Crystallography Open Database"}, "values": {"host_band_gap_eV": 5.28, "stable_charges": [1, -1], "transition_levels": [{"charges": "+1/-1", "above_valence_band_eV": 4.27, "below_conduction_band_eV": 1.01}]}, "ground_state": {"method": "r²SCAN", "program": "our DFT code", "energy_above_hull_meV_per_atom": 0, "magnetic_order": "none"}, "notes_on_the_results": {"notes": ["VASP then ran HSE06 on four of the defect's structures and on the perfect cell, with the atoms held. Those are the states that were stable in r²SCAN or might become so, and the hybrid hasn't tested any other charge. The valence-band top is the perfect cell's highest level, moved by r²SCAN's step from its k-point to the true top, and the gap of 5.3 eV is HSE06's by our DFT code.", "As the Fermi level rises through the gap, the defect's charge goes from +1 to −1. (+1/−1) lies 4.27 eV above the valence-band top and 1.01 eV below the conduction-band bottom. It takes more than one electron at once (negative U), and there the charge 0 lies 0.15 eV higher.", "Counting from the valence-band top, the study from r²SCAN's energies, in the same gap, has (+1/−1) at 4.20 eV.", "At a charge of +1, it has 1 O at 0.99 Å. At a charge of −1, it has 1 Nb at 1.78 Å, 2 O at 2.07 to 2.10 Å and 2 Sr at 2.27 to 2.45 Å.", "The remaining notes are on the crystal's structure and ground state.", "Learned potentials relaxed some other structures of this formula and put them higher, and DFT didn't calculate them, so one may still be lower."]}, "run_times": {"this_property": ["Our DFT code, r²SCAN single point (20 atoms, 36 k-points): 15 s on 4 vCPUs (AMD EPYC).", "Our DFT code, HSE06 single point with band energies (20 atoms, 24 k-points, bands at 5 k-points): 77 s on 16 vCPUs (AMD EPYC).", "Our DFT code, r²SCAN single point with band energies (20 atoms, 64 k-points, bands at 4 k-points): 15 s on 4 vCPUs (AMD EPYC).", "Our DFT code, r²SCAN DFPT Γ-point phonons, permittivity and Born charges with their ground state (20 atoms, 36 k-points, further k-points of its own for the field's response): 1.8 min on 16 vCPUs (Intel Xeon).", "pydefect, finite-size charge corrections, 18 runs: 2 to 4 s each on 4 vCPUs (AMD EPYC), summing to 56 s.", "Its runs, timed or not, include those on the perfect crystal, and the semilocal search for the defect's structures."]}}